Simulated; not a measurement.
{"subject": "A step of wet etching: the Si–O bond of Si(OH)–O at a corner of the prism Si₆O₉, on the edge between its two triangles, whose other corners bear H, attacked in water by OH⁻, with 3 further water molecules", "context": "The cluster is a free molecule that stands for one site of SiO₂, with no lattice to hold it. The etchant is met in TMAH, KOH and ammonia baths. Clusters and etchants are crossed systematically, so this needn't be a workable etch, and one step's rate isn't a film's etch rate.", "cluster_smiles": "O[Si:1]12O[SiH]3O[SiH]4O[SiH](O[SiH](O3)O1)O[SiH](O4)[O:2]2", "etchant_smiles": "[OH-:3]", "numbered_atoms": "1 is the centre, 2 leaves it, and 3 or an atom like it attacks. Protons on N, O, S and halogens are free to move, so the names are of the starting forms.", "total_charge": -1, "method": {"search": "A learned potential (OrbMol-v2), with a correction for the solvent that we fitted to DFT, searched at random for the complexes, intermediates and saddles, with protons passing directly or by way of the other molecules. It kept only paths on which the named etchant breaks the named bond, though a water may bind the centre too, and which leave the cluster's other bonds whole. So an attack by another of the molecules, on another bond or on a capping group may be faster. Most of that search ran on a quicker network that we taught to copy the potential, which then refined the lowest. All structures are closed shells, so no path by way of radicals, or of the solid's own electrons and holes, was searched.", "structures_and_vibrations": "B3LYP-D4 in PySCF, in a C-PCM continuum of water with SMD's radii (but at least 2 Å for metals), then converged the lowest candidates, followed each saddle downhill to both its ends by relaxations in short steps, and gave the vibrations, by differences of its forces. Its basis is def2-SVP on H to F, and def2-TZVP on heavier atoms without the main groups' f functions, with diffuse functions on N, chalcogens and halogens. Every structure, vibration and energy here is from DFT or beyond. ", "energies": "Final energies are single points by PySCF, in the def2-TZVPD basis with density fitting, in SMD's continuum of water at 25 °C, with SMD18's radii for Br and I and at least 2 Å for each metal. Elements past Kr have def2's scalar-relativistic core potentials, and there is no other relativity, no spin–orbit coupling and no counterpoise correction. The second continuum is C-PCM, with 1.2 times the van der Waals radii (1.32 Å for H, and at least 2.4 Å for metals) and no surface tensions. The values in a vacuum are on the same structures. There most ions with two or more negative charges don't bind their last electrons, which only the basis holds in. CCSD(T) is a composite estimate of its basis limit in a vacuum, with ωB97M-V's solvation energy added: Hartree–Fock in quadruple zeta, MP2's correlation extrapolated from triple and quadruple zeta (both by PySCF), and Psi4's DLPNO-CCSD(T) less its local MP2 in triple zeta, with its normal cut-offs, but for a tight one on pairs and looser ones on triples. The bases are jun-cc-pV(n+d)Z for H, B to F and Al to Cl, cc-pwCVnZ for the d block, and aug-cc-pwCVnZ less its highest diffuse shell for the heavier p block, with core potentials from Cu on. The d block's outer cores and the heavier p block's d shells are correlated, and other cores are frozen. On 14 small reactions of ours, the local approximation was 0.014 eV (0.6% of their mean size) from canonical CCSD(T) on average, and at most 0.04 eV (3%), and bound every complex a little too weakly.", "charges_and_bond_orders": "Charges, Wiberg's bond orders (both in intrinsic atomic orbitals) and frontier levels are ωB97M-V's in SMD. Atoms are numbered by their lines in that point's own structure, and angles are in degrees.", "free_energies": "A free energy adds to each method's energy the zero-point and thermal terms of a rigid rotor and harmonic oscillator, with Grimme's free-rotor entropy for soft modes, at 1 mol/L. Each state is the lowest arrangement that was found for it, with no symmetry number or entropy of conformers, so values are for one bond. Changes of conformer and of hydrogen bonds, the moves of protons away from an intermediate's centre or within the reactants' and products' complexes, and a metal's uptake of water are all taken to be fast.", "barriers_and_rates": "The barrier is the largest rise in free energy along the path, from the separate reactants, their complex, or any intermediate that is reached before that rise's top. B3LYP-D4, with estimated thermal terms, judges which minima off the path are so reached. But where such a minimum seemed deep enough to raise the barrier, and its way in lay within about 30 kJ/mol of that top, ωB97M-V at 25 °C settles it for all methods. Every method's barrier is along the path that is lowest by ωB97M-V, which needn't be its own lowest. Rates are Eyring's, with no tunnelling or recrossing. The continuum is that of pure water at 25 °C at every temperature, which is a rough stand-in for a hot or concentrated bath, and its own entropy is counted in the energy. Bringing molecules together costs a gas's entropy here, so a barrier from the separate reactants probably grows too fast with temperature, by roughly 15 kJ/mol in 100 K, and these rates give no reliable activation energy."}, "known_errors": "These calculations missed their check against measurements, in every method. On 31 measured rates of molecules in water, ωB97M-V's barriers are 13 kJ/mol (17%) off on average, which is over a hundredfold in rate. It orders 49 of 53 clearly different pairs of molecules' rates rightly, but its differences are about as far off as the measured ones are large. Against 19 etch rates of Si, Ge and their compounds, each taken as one site's barrier, it's 27 kJ/mol (30%) off, and orders only 16 of 21 clear pairs rightly, so it doesn't predict selectivities. Its 22 activation energies are 30 kJ/mol (51%) too low on average. No molecule tested an oxidation, fluoride's attack on Si, or any bond of Si or Ge but Si–O, and nothing tested HfO₂, ZrO₂, a low-k film or any III–V compound but AlN. For Si–O bonds, ωB97M-V's barriers are 13 kJ/mol (19%) too high on average for four methylsiloxanes with H₃O⁺ and OH⁻, but 30 (30%) too low against six etch rates of silica. Water's own path also runs in such a bath, so a barrier above water's doesn't mean that this etchant slows the step. In our own tests, three new searches in place of the one, with an earlier and less thorough way of following them up, moved 102 barriers by 4 kJ/mol (6%) on average, 13 of them by over 10, and by at most 26. Converging and vibrating the structures again in a triple-zeta basis on every atom moved 21 smaller cases' barriers by 1.2 kJ/mol (1.4%) on average, and by at most 4. The forces leave out the grid's response. Adding it, on a finer grid, moved 34 structures' free energies by 0.3 kJ/mol on average (0.4% of a typical barrier), and by at most 3.", "separate_reactants": {"about": "The zero of every level is the cluster alone at 1 mol/L, and the etchant together with its waters at 1 mol/L, each in the continuum.", "cluster": {"centre": "Si2", "centre's_charge": 1.96, "centre's_neighbours": [{"atoms": "Si2–O3", "group": "O(Si), which leaves", "length_ang": 1.629, "bond_order": 0.71, "charge": -1.01, "hydrogen_bonds_accepted": 0}, {"atoms": "Si2–O1", "group": "OH", "length_ang": 1.612, "bond_order": 0.81, "charge": -0.89, "hydrogen_bonds_accepted": 0, "angle_from_the_leaving_atom": 112}, {"atoms": "Si2–O15", "group": "O(Si)", "length_ang": 1.639, "bond_order": 0.7, "charge": -1.01, "hydrogen_bonds_accepted": 0, "angle_from_the_leaving_atom": 108}, {"atoms": "Si2–O16", "group": "O(Si)", "length_ang": 1.635, "bond_order": 0.71, "charge": -1.01, "hydrogen_bonds_accepted": 0, "angle_from_the_leaving_atom": 110}], "highest_filled_eV": -11.889, "lowest_empty_eV": 0.736}, "etchant_with_its_waters": {"molecules": "OH⁻ + 3 H₂O", "highest_filled_eV": -9.85}}, "mechanism": "associative: the centre takes a new group, and the bond breaks afterwards", "lowest_path_found": [{"point": "the reactants' complex", "molecules": "Si₆H₅O₁₀⁻ + 4 H₂O", "free_energy_at_25_C_kJ_per_mol": {"ωB97M-V": -30.2, "PBE0-D3(BJ)": -28.0, "r²SCAN-D4": -31.3, "LC-ωPBE-D3(BJ)": -25.2, "ωB97M-V in C-PCM": -29.7}, "energy_without_thermal_terms_by_ωB97M-V_kJ_per_mol": -101.2, "centre": "Si2", "centre's_charge": 1.87, "centre's_neighbours": [{"atoms": "Si2–O16", "group": "O(Si), which leaves", "length_ang": 1.655, "bond_order": 0.66, "charge": -1.01, "hydrogen_bonds_accepted": 0}, {"atoms": "Si2–O1", "group": "O", "length_ang": 1.565, "bond_order": 1.04, "charge": -1.08, "hydrogen_bonds_accepted": 2, "angle_from_the_leaving_atom": 113}, {"atoms": "Si2–O3", "group": "O(Si)", "length_ang": 1.664, "bond_order": 0.65, "charge": -1.02, "hydrogen_bonds_accepted": 0, "angle_from_the_leaving_atom": 105}, {"atoms": "Si2–O12", "group": "O(Si)", "length_ang": 1.663, "bond_order": 0.65, "charge": -1.02, "hydrogen_bonds_accepted": 0, "angle_from_the_leaving_atom": 105}], "imaginary_modes_counted_as_real_per_cm": ["7i"]}, {"point": "saddle 1", "what": "Between the two ends of its descents, Si2–O18 forms and H21 moves from O18 to O1.", "unstable_mode_per_cm": "210i", "that_mode_mostly_changes": ["Si2–O18", "O18–H21"], "free_energy_at_25_C_kJ_per_mol": {"ωB97M-V": 37.0, "PBE0-D3(BJ)": 41.9, "r²SCAN-D4": 34.2, "LC-ωPBE-D3(BJ)": 44.0, "ωB97M-V in C-PCM": 34.0}, "energy_without_thermal_terms_by_ωB97M-V_kJ_per_mol": -38.3, "centre": "Si2", "centre's_charge": 1.91, "centre's_neighbours": [{"atoms": "Si2–O16", "group": "O(Si), which leaves", "length_ang": 1.642, "bond_order": 0.68, "charge": -1.0, "hydrogen_bonds_accepted": 0}, {"atoms": "Si2–O1", "group": "OH", "length_ang": 1.626, "bond_order": 0.79, "charge": -0.91, "hydrogen_bonds_accepted": 0, "angle_from_the_leaving_atom": 117}, {"atoms": "Si2–O3", "group": "O(Si)", "length_ang": 1.643, "bond_order": 0.69, "charge": -1.01, "hydrogen_bonds_accepted": 0, "angle_from_the_leaving_atom": 112}, {"atoms": "Si2–O12", "group": "O(Si)", "length_ang": 1.673, "bond_order": 0.65, "charge": -1.02, "hydrogen_bonds_accepted": 0, "angle_from_the_leaving_atom": 102}, {"atoms": "Si2–O18", "group": "OH", "length_ang": 2.513, "bond_order": 0.16, "charge": -0.92, "hydrogen_bonds_accepted": 2, "angle_from_the_leaving_atom": 83}], "other_changing_bonds": [{"atoms": "O18–H21", "length_ang": 1.887, "bond_order": 0.07}]}, {"point": "intermediate 1", "what": "an adduct", "molecules": "Si₆H₇O₁₁⁻ + 3 H₂O", "free_energy_at_25_C_kJ_per_mol": {"ωB97M-V": -12.3, "PBE0-D3(BJ)": -3.8, "r²SCAN-D4": -10.3, "LC-ωPBE-D3(BJ)": -6.3, "ωB97M-V in C-PCM": -14.2}, "energy_without_thermal_terms_by_ωB97M-V_kJ_per_mol": -96.0, "centre": "Si2", "centre's_charge": 1.86, "centre's_neighbours": [{"atoms": "Si2–O16", "group": "O(Si), which leaves", "length_ang": 1.69, "bond_order": 0.62, "charge": -1.01, "hydrogen_bonds_accepted": 0}, {"atoms": "Si2–O1", "group": "OH", "length_ang": 1.678, "bond_order": 0.72, "charge": -0.91, "hydrogen_bonds_accepted": 0, "angle_from_the_leaving_atom": 118}, {"atoms": "Si2–O3", "group": "O(Si)", "length_ang": 1.685, "bond_order": 0.63, "charge": -1.01, "hydrogen_bonds_accepted": 0, "angle_from_the_leaving_atom": 116}, {"atoms": "Si2–O12", "group": "O(Si)", "length_ang": 1.792, "bond_order": 0.53, "charge": -1.03, "hydrogen_bonds_accepted": 0, "angle_from_the_leaving_atom": 91}, {"atoms": "Si2–O17", "group": "OH", "length_ang": 1.775, "bond_order": 0.53, "charge": -0.86, "hydrogen_bonds_accepted": 2, "angle_from_the_leaving_atom": 92}]}, {"point": "saddle 2", "what": "Between the two ends of its descents, Si2–O16 breaks.", "unstable_mode_per_cm": "180i", "that_mode_mostly_changes": ["Si2–O16"], "free_energy_at_25_C_kJ_per_mol": {"ωB97M-V": 21.0, "PBE0-D3(BJ)": 30.6, "r²SCAN-D4": 23.3, "LC-ωPBE-D3(BJ)": 30.7, "ωB97M-V in C-PCM": 19.4}, "energy_without_thermal_terms_by_ωB97M-V_kJ_per_mol": -53.3, "centre": "Si2", "centre's_charge": 1.89, "centre's_neighbours": [{"atoms": "Si2–O16", "group": "O(Si), which leaves", "length_ang": 2.319, "bond_order": 0.22, "charge": -1.05, "hydrogen_bonds_accepted": 1}, {"atoms": "Si2–O1", "group": "OH", "length_ang": 1.637, "bond_order": 0.79, "charge": -0.9, "hydrogen_bonds_accepted": 0, "angle_from_the_leaving_atom": 76}, {"atoms": "Si2–O3", "group": "O(Si)", "length_ang": 1.653, "bond_order": 0.67, "charge": -1.01, "hydrogen_bonds_accepted": 0, "angle_from_the_leaving_atom": 83}, {"atoms": "Si2–O12", "group": "O(Si)", "length_ang": 1.655, "bond_order": 0.67, "charge": -1.01, "hydrogen_bonds_accepted": 0, "angle_from_the_leaving_atom": 87}, {"atoms": "Si2–O17", "group": "OH", "length_ang": 1.691, "bond_order": 0.64, "charge": -0.89, "hydrogen_bonds_accepted": 1, "angle_from_the_leaving_atom": 170}], "other_imaginary_modes_counted_as_real_per_cm": ["15i"]}, {"point": "the products' complex", "molecules": "Si₆H₇O₁₁⁻ + 3 H₂O", "free_energy_at_25_C_kJ_per_mol": {"ωB97M-V": -33.4, "PBE0-D3(BJ)": -36.8, "r²SCAN-D4": -42.3, "LC-ωPBE-D3(BJ)": -27.0, "ωB97M-V in C-PCM": -37.7}, "energy_without_thermal_terms_by_ωB97M-V_kJ_per_mol": -109.1, "centre": "Si2", "centre's_charge": 1.92, "centre's_neighbours": [{"atoms": "Si2–O16", "group": "O(Si), which leaves", "length_ang": 3.644, "bond_order": 0, "charge": -1.05, "hydrogen_bonds_accepted": 2}, {"atoms": "Si2–O1", "group": "OH", "length_ang": 1.622, "bond_order": 0.79, "charge": -0.93, "hydrogen_bonds_accepted": 0}, {"atoms": "Si2–O3", "group": "O(Si)", "length_ang": 1.665, "bond_order": 0.65, "charge": -1.01, "hydrogen_bonds_accepted": 1}, {"atoms": "Si2–O12", "group": "O(Si)", "length_ang": 1.647, "bond_order": 0.69, "charge": -1.01, "hydrogen_bonds_accepted": 0}, {"atoms": "Si2–O19", "group": "OH", "length_ang": 1.603, "bond_order": 0.84, "charge": -0.95, "hydrogen_bonds_accepted": 0}]}], "barrier": {"at_25_C_kJ_per_mol": {"ωB97M-V": 67.2, "PBE0-D3(BJ)": 69.8, "r²SCAN-D4": 65.5, "LC-ωPBE-D3(BJ)": 69.2, "ωB97M-V in C-PCM": 63.7}, "range_over_the_methods_kJ_per_mol": 6.1, "that_range_as_percent_of_ωB97M-V's_barrier": 9, "by_ωB97M-V_it_runs": "from the reactants' complex to saddle 1", "its_parts_by_ωB97M-V_kJ_per_mol": {"energy_in_a_vacuum": 50.0, "the_continuum": 12.9, "zero_point_energy": -2.1, "thermal_enthalpy": -4.3, "minus_T_times_entropy": 10.7}, "the_same_rise_by_the_structures'_B3LYP-D4_kJ_per_mol": 72.8}, "rates": [{"celsius": 25, "barrier_by_ωB97M-V_kJ_per_mol": 67.2, "log10_of_the_rate_per_second_with_1_mol_per_L_of_etchant": {"ωB97M-V": 1.0, "PBE0-D3(BJ)": 0.6, "r²SCAN-D4": 1.3, "LC-ωPBE-D3(BJ)": 0.7, "ωB97M-V in C-PCM": 1.6}, "log10_of_the_dilute_rate_constant_from_the_separate_reactants_by_ωB97M-V_L_per_mol_s": 6.3}, {"celsius": 80, "barrier_by_ωB97M-V_kJ_per_mol": 68.8, "log10_of_the_rate_per_second_with_1_mol_per_L_of_etchant": {"ωB97M-V": 2.7, "PBE0-D3(BJ)": 2.3, "r²SCAN-D4": 2.9, "LC-ωPBE-D3(BJ)": 2.4, "ωB97M-V in C-PCM": 3.2}}], "net_reaction": {"about": "That bond's reaction with the neutral reagent, between separate molecules in the continuum with no explicit water, each at 1 mol/L but for water, which is pure. Against eight measured equilibria, ωB97M-V's net reactions are 28 kJ/mol (109%) too favourable for the four in which HF replaces a borate's OH, and 6 (47%) off on average for the rest.", "smiles": "O + O[Si]12O[SiH]3O[SiH]4O[SiH](O3)O[SiH](O[SiH](O4)O1)O2 >> O[SiH]1O[SiH]2O[SiH](O1)O[SiH]1O[SiH](O2)O[Si](O)(O)O1", "free_energy_at_25_C_kJ_per_mol": {"ωB97M-V": 13.6, "PBE0-D3(BJ)": 9.9, "r²SCAN-D4": 8.2, "LC-ωPBE-D3(BJ)": 16.9, "CCSD(T)": 13.3, "ωB97M-V in C-PCM": 13.8}, "energy_without_thermal_terms_by_ωB97M-V_kJ_per_mol": -15.1}, "other_saddles_or_held_points": {"about": "These are the structures' own B3LYP-D4 energies, with no thermal terms, above the reactants' complex. None is on the paths above.", "list": [{"between": ["intermediate 1", "an adduct"], "is_a_saddle": true, "energy_kJ_per_mol": 75.6, "changing_bonds_ang": ["O–H 1.29", "O–H 1.05", "O–H 1.48", "O–H 1.16"]}, {"between": ["the reactants' complex", "an adduct"], "is_a_saddle": true, "energy_kJ_per_mol": 83.7, "changing_bonds_ang": ["Si–O 2.33"]}]}, "starts_in_the_search": 11098, "series": ["SiOH with three bridges to a siloxane cage, in which what changes is the cage", "Si(OH)–O at a corner of the prism Si₆O₉, on the edge between its two triangles, whose other corners bear H with each etchant"], "structures_ang": {"the separate cluster": ["O -0.944 -2.600 2.457", "Si -0.558 -1.480 1.365", "O 0.094 -2.146 0.029", "Si 0.745 -1.640 -1.383", "O -0.365 -0.723 -2.177", "Si -0.638 0.900 -2.189", "O 0.791 1.589 -1.754", "Si 2.067 1.010 -0.892", "O 1.995 -0.626 -1.045", "O 1.855 1.397 0.682", "Si 0.745 1.166 1.860", "O -0.700 1.759 1.345", "Si -1.958 1.045 0.561", "O -1.756 1.251 -1.049", "O -1.833 -0.558 0.904", "O 0.513 -0.452 2.049", "H -1.411 -3.411 2.204", "H 1.170 -2.788 -2.175", "H -1.091 1.366 -3.493", "H 3.335 1.547 -1.371", "H 1.186 1.798 3.096", "H -3.242 1.594 0.977"], "the reactants' complex": ["O 2.197 1.230 -0.324", "Si 0.695 0.844 -0.540", "O -0.149 0.560 0.865", "Si -1.285 -0.527 1.296", "O -2.769 0.159 1.146", "Si -3.622 0.900 -0.033", "O -3.806 -0.143 -1.293", "Si -2.902 -0.379 -2.649", "O -1.805 -1.553 -2.355", "Si -0.567 -1.801 -1.305", "O -1.186 -1.769 0.221", "O 0.476 -0.553 -1.415", "O -2.114 1.040 -2.907", "Si -1.680 2.256 -1.881", "O -2.741 2.156 -0.622", "O -0.172 2.003 -1.343", "O 2.194 -2.509 1.060", "O 3.790 -0.888 -0.611", "O 2.073 -0.839 3.318", "O 3.077 1.414 2.158", "H 2.726 1.389 1.216", "H -1.116 -0.995 2.669", "H -4.911 1.341 0.489", "H -3.733 -0.750 -3.788", "H 0.055 -3.086 -1.605", "H -1.773 3.554 -2.541", "H 3.239 -0.057 -0.520", "H 4.622 -0.692 -0.156", "H 2.760 -1.978 0.458", "H 1.187 -0.651 3.661", "H 2.097 -1.944 1.858", "H 2.748 2.245 2.530", "H 2.393 0.021 2.941"], "saddle 1": ["O 1.579 -2.736 0.353", "Si 1.031 -1.288 -0.142", "O -0.570 -0.957 0.021", "Si -1.727 -0.353 -0.958", "O -1.793 1.274 -0.759", "Si -0.767 2.537 -0.873", "O -0.149 2.597 -2.394", "Si 1.223 1.961 -3.044", "O 0.887 0.480 -3.641", "Si 0.289 -0.939 -3.071", "O -1.232 -0.661 -2.498", "O 1.179 -1.431 -1.802", "O 2.269 1.807 -1.785", "Si 2.013 1.603 -0.173", "O 0.520 2.252 0.119", "O 1.965 0.022 0.186", "O -2.831 -0.298 2.575", "O 0.754 -1.318 2.356", "O -0.362 1.000 2.731", "O -1.382 -2.705 2.852", "H 1.453 -2.737 1.327", "H -3.039 -0.933 -0.699", "H -1.455 3.773 -0.520", "H 1.765 2.815 -4.095", "H 0.273 -1.914 -4.158", "H 3.044 2.271 0.613", "H -2.444 -1.200 2.640", "H 0.106 0.106 2.573", "H 1.545 -1.314 2.914", "H -0.141 1.538 1.954", "H -2.031 0.277 2.598", "H -0.505 -2.211 2.693", "H -1.465 -3.316 2.105"], "intermediate 1": ["O -2.064 -2.552 -0.390", "Si -1.135 -1.184 -0.105", "O 0.233 -0.698 -0.961", "Si 1.824 -0.503 -0.763", "O 2.118 0.992 -0.136", "Si 1.699 1.840 1.191", "O 2.197 1.032 2.533", "Si 1.419 -0.064 3.488", "O 1.699 -1.563 2.914", "Si 1.385 -2.333 1.483", "O 2.337 -1.622 0.330", "O -0.144 -2.124 1.056", "O -0.179 0.289 3.346", "Si -1.041 0.970 2.117", "O 0.056 1.904 1.289", "O -1.642 -0.132 1.116", "O -2.079 -0.316 -1.332", "O 0.330 1.785 -3.525", "O -1.354 2.323 -1.328", "O -1.094 -0.640 -3.838", "H -1.791 -3.295 0.167", "H 2.562 -0.628 -2.018", "H 2.281 3.176 1.129", "H 1.868 0.034 4.873", "H 1.777 -3.734 1.656", "H -2.105 1.807 2.668", "H -3.034 -0.439 -1.242", "H -0.098 0.928 -3.741", "H -0.181 2.086 -2.741", "H -0.839 2.402 -0.508", "H -1.668 1.382 -1.326", "H -1.508 -0.559 -2.938", "H -1.830 -0.562 -4.462"], "saddle 2": ["O 1.553 -2.406 -0.186", "Si 0.247 -1.555 0.314", "O 0.248 -0.029 0.950", "Si -1.019 0.923 1.338", "O -0.973 2.302 0.462", "Si -1.054 2.756 -1.110", "O -2.416 2.103 -1.772", "Si -2.629 0.697 -2.604", "O -3.197 -0.436 -1.565", "Si -2.639 -1.111 -0.184", "O -2.372 0.079 0.923", "O -1.187 -1.803 -0.474", "O -1.157 0.247 -3.144", "Si 0.389 0.612 -2.624", "O 0.206 2.126 -1.931", "O 0.962 -0.437 -1.588", "O 0.001 -2.357 1.782", "O 3.270 0.465 2.486", "O 3.100 0.646 -0.314", "O 1.377 -1.160 3.836", "H 1.848 -2.065 -1.049", "H -1.038 1.270 2.757", "H -1.084 4.214 -1.183", "H -3.589 0.869 -3.690", "H -3.632 -2.063 0.308", "H 1.217 0.792 -3.827", "H 0.089 -3.321 1.768", "H 2.571 -0.102 2.878", "H 3.115 0.465 1.516", "H 3.875 0.214 -0.702", "H 2.322 0.246 -0.789", "H 0.749 -0.569 4.279", "H 0.845 -1.612 3.138"], "the products' complex": ["O 0.510 0.782 3.296", "Si 0.499 0.827 1.674", "O -0.790 -0.037 1.068", "Si -2.261 0.375 0.462", "O -2.425 -0.262 -1.028", "Si -1.783 -0.104 -2.528", "O -1.576 1.502 -2.831", "Si -0.270 2.469 -2.564", "O -0.507 3.306 -1.179", "Si -1.004 3.086 0.360", "O -2.256 2.016 0.363", "O 0.191 2.384 1.231", "O 1.010 1.473 -2.396", "Si 1.250 -0.181 -2.478", "O -0.306 -0.789 -2.573", "O 2.052 -0.728 -1.232", "O 1.021 -1.739 4.092", "O -0.066 -2.764 1.798", "O 1.876 0.264 1.077", "O 1.762 -3.153 -0.199", "H 0.734 -0.106 3.690", "H -3.353 -0.099 1.307", "H -2.697 -0.705 -3.495", "H -0.097 3.424 -3.657", "H -1.402 4.368 0.932", "H 1.891 -0.468 -3.775", "H 0.693 -2.209 3.281", "H 0.599 -2.944 1.085", "H -0.496 -1.938 1.509", "H 1.971 -1.927 4.127", "H 1.937 -0.119 0.115", "H 1.862 -2.260 -0.644", "H 1.431 -3.746 -0.890"]}, "run_times": ["search by a learned potential (OrbMol-v2) plus a model of solvation (33 atoms): 786 s on 32 vCPUs (AMD EPYC).", "convergence of saddles, with the descents to their ends, by B3LYP-D4 in C-PCM water, in PySCF, 4 runs (33 atoms): 1,475 to 1,912 s each on 16 vCPUs (AMD EPYC).", "relaxation of the lowest candidates by B3LYP-D4 in C-PCM water, in PySCF, 5 runs (22 to 33 atoms): 322 to 1,266 s each on 16 vCPUs (AMD EPYC, Intel Xeon).", "vibrations by B3LYP-D4 in C-PCM water, in PySCF, 12 runs (22 to 33 atoms): 640 to 1,618 s each on 32 vCPUs (AMD EPYC, Intel Xeon).", "def2-TZVPD single points in PySCF, in four functionals in SMD water, and in ωB97M-V also in C-PCM and a vacuum, 7 runs (33 atoms): 795 to 1,330 s each on 16 vCPUs (AMD EPYC, Intel Xeon).", "search by a learned potential (OrbMol-v2) plus a model of solvation, 3 runs (11 to 25 atoms): 298 to 380 s each on 16 vCPUs (AMD EPYC).", "relaxation of the lowest candidates by B3LYP-D4 in C-PCM water, in PySCF, 2 runs (3 to 11 atoms): 17 to 108 s each on 4 vCPUs (AMD EPYC).", "vibrations by B3LYP-D4 in C-PCM water, in PySCF, 2 runs (3 to 11 atoms): 7 to 101 s each on 4 vCPUs (AMD EPYC).", "search by a learned potential (OrbMol-v2) plus a model of solvation (3 atoms): 10 s on 4 vCPUs (AMD EPYC).", "def2-TZVPD single points in PySCF, in four functionals in SMD water, and in ωB97M-V also in C-PCM and a vacuum, 2 runs (22 to 25 atoms): 716 to 865 s each on 8 vCPUs (AMD EPYC).", "def2-TZVPD single points in PySCF, in four functionals in SMD water, and in ωB97M-V also in C-PCM and a vacuum, 2 runs (3 to 11 atoms): 18 to 74 s each on 4 vCPUs (AMD EPYC)."]}